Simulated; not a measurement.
{"formula": "SrCa3(CO3)4", "space_group": "R32", "property": "infrared spectrum", "method": {"name": "r²SCAN, from the harmonic vibrations at Γ and the Born charges", "program": "dft", "known_error": "In our tests of r²SCAN on 200 measured infrared and Raman lines of 41 crystals, half of the frequencies were within 1.6% and nine in ten within 7%, soft ones worst, but no intensity was compared with a measurement."}, "notes": ["By symmetry, the optical modes are 7A1, seen in Raman spectra alone; 12A2, seen in infrared spectra alone; and 19E, seen in both Raman and infrared spectra.", "Only a few kinds of bond are examined in naming a mode's motion, so it may also stretch others.", "The lines are at their harmonic, transverse frequencies, and a negative one is imaginary. Stability away from Γ wasn't calculated. Intensities are areas, averaged over directions and for a mole of the formula as it's written. A relative one has the largest as 100, and is null where symmetry forbids the line. Brackets give the direction of the field that is absorbed. Only the main shares of the kinetic energy are given.", "The remaining notes are on the crystal's structure and ground state.", "The gap in r²SCAN is typically 20 to 30% too narrow, by our tests."], "caution": "Some of these results are doubtful; see the notes after them.", "values": {"infrared_active_lines": 31, "strongest_line_cm-1": null, "as_calculated_for_the_unstable_structure": {"strongest_line_cm-1": 1423, "its_intensity_km_per_mol": 9481, "total_intensity_km_per_mol": 15169, "highest_polar_longitudinal_frequency_cm-1": 1576, "lines": [{"frequency_cm-1": -46, "symmetry": "A2 (∥ c)", "relative_intensity": 0, "raman_active": false, "kinetic_energy": "O 61%, Sr 23%, Ca 15%", "motion": "turns CO₃ groups"}, {"frequency_cm-1": -21, "symmetry": "E (⊥ c)", "relative_intensity": 0, "raman_active": true, "kinetic_energy": "O 57%, Sr 27%, Ca 15%"}, {"frequency_cm-1": 89, "symmetry": "E (⊥ c)", "relative_intensity": 0, "raman_active": true, "kinetic_energy": "O 58%, Ca 23%", "motion": "shifts CO₃ groups"}, {"frequency_cm-1": 92, "symmetry": "A2 (∥ c)", "relative_intensity": 0, "raman_active": false, "kinetic_energy": "O 65%, Ca 31%"}, {"frequency_cm-1": 106, "symmetry": "A2 (∥ c)", "relative_intensity": 0, "raman_active": false, "kinetic_energy": "O 75%"}, {"frequency_cm-1": 106, "symmetry": "A1", "relative_intensity": null, "raman_active": true, "kinetic_energy": "O 52%, Ca 35%", "motion": "shifts CO₃ groups"}, {"frequency_cm-1": 116, "symmetry": "E (⊥ c)", "relative_intensity": 0, "raman_active": true, "kinetic_energy": "O 59%, Ca 19%", "motion": "shifts CO₃ groups"}, {"frequency_cm-1": 134, "symmetry": "A2 (∥ c)", "relative_intensity": 0, "raman_active": false, "kinetic_energy": "O 87%"}, {"frequency_cm-1": 166, "symmetry": "E (⊥ c)", "relative_intensity": 4, "raman_active": true, "kinetic_energy": "O 79%, Ca 16%", "motion": "turns CO₃ groups"}, {"frequency_cm-1": 170, "symmetry": "A2 (∥ c)", "relative_intensity": 0, "raman_active": false, "kinetic_energy": "O 37%, Ca 31%, Sr 27%"}, {"frequency_cm-1": 174, "symmetry": "E (⊥ c)", "relative_intensity": 1, "raman_active": true, "kinetic_energy": "O 51%, Sr 25%, Ca 20%"}, {"frequency_cm-1": 186, "symmetry": "E (⊥ c)", "relative_intensity": 2, "raman_active": true, "kinetic_energy": "O 56%, Ca 28%", "motion": "shifts CO₃ groups"}, {"frequency_cm-1": 220, "symmetry": "E (⊥ c)", "relative_intensity": 0, "raman_active": true, "kinetic_energy": "O 69%, Ca 29%", "motion": "turns CO₃ groups"}, {"frequency_cm-1": 228, "symmetry": "A2 (∥ c)", "relative_intensity": 1, "raman_active": false, "kinetic_energy": "O 75%, Sr 17%"}, {"frequency_cm-1": 231, "symmetry": "A1", "relative_intensity": null, "raman_active": true, "kinetic_energy": "O 57%, Ca 42%"}, {"frequency_cm-1": 266, "symmetry": "E (⊥ c)", "relative_intensity": 0, "raman_active": true, "kinetic_energy": "O 81%", "motion": "turns CO₃ groups"}, {"frequency_cm-1": 292, "symmetry": "A2 (∥ c)", "relative_intensity": 1, "raman_active": false, "kinetic_energy": "O 50%, Ca 42%"}, {"frequency_cm-1": 301, "symmetry": "E (⊥ c)", "relative_intensity": 0, "raman_active": true, "kinetic_energy": "O 55%, Ca 39%"}, {"frequency_cm-1": 308, "symmetry": "A2 (∥ c)", "relative_intensity": 6, "raman_active": false, "kinetic_energy": "Ca 48%, O 45%"}, {"frequency_cm-1": 309, "symmetry": "E (⊥ c)", "relative_intensity": 13, "raman_active": true, "kinetic_energy": "O 60%, Ca 36%"}, {"frequency_cm-1": 326, "symmetry": "E (⊥ c)", "relative_intensity": 0, "raman_active": true, "kinetic_energy": "O 56%, Ca 40%"}, {"frequency_cm-1": 337, "symmetry": "A1", "relative_intensity": null, "raman_active": true, "kinetic_energy": "O 73%, Ca 23%"}, {"frequency_cm-1": 692, "symmetry": "E (⊥ c)", "relative_intensity": 0, "raman_active": true, "kinetic_energy": "O 92%", "motion": "bends CO₃ groups"}, {"frequency_cm-1": 702, "symmetry": "A1", "relative_intensity": null, "raman_active": true, "kinetic_energy": "O 92%", "motion": "bends CO₃ groups"}, {"frequency_cm-1": 705, "symmetry": "E (⊥ c)", "relative_intensity": 0, "raman_active": true, "kinetic_energy": "O 91%", "motion": "bends CO₃ groups"}, {"frequency_cm-1": 707, "symmetry": "A2 (∥ c)", "relative_intensity": 0, "raman_active": false, "kinetic_energy": "O 92%", "motion": "bends CO₃ groups"}, {"frequency_cm-1": 716, "symmetry": "E (⊥ c)", "relative_intensity": 0, "raman_active": true, "kinetic_energy": "O 91%", "motion": "bends CO₃ groups"}, {"frequency_cm-1": 857, "symmetry": "A2 (∥ c)", "relative_intensity": 2, "raman_active": false, "kinetic_energy": "C 79%, O 21%", "motion": "bends CO₃ groups"}, {"frequency_cm-1": 862, "symmetry": "E (⊥ c)", "relative_intensity": 0, "raman_active": true, "kinetic_energy": "C 78%, O 22%", "motion": "bends CO₃ groups"}, {"frequency_cm-1": 865, "symmetry": "A2 (∥ c)", "relative_intensity": 0, "raman_active": false, "kinetic_energy": "C 78%, O 22%", "motion": "bends CO₃ groups"}, {"frequency_cm-1": 1102, "symmetry": "A1", "relative_intensity": null, "raman_active": true, "kinetic_energy": "O 100%", "motion": "stretches C–O symmetrically"}, {"frequency_cm-1": 1102, "symmetry": "E (⊥ c)", "relative_intensity": 0, "raman_active": true, "kinetic_energy": "O 100%", "motion": "stretches C–O symmetrically"}, {"frequency_cm-1": 1109, "symmetry": "A1", "relative_intensity": null, "raman_active": true, "kinetic_energy": "O 100%", "motion": "stretches C–O symmetrically"}, {"frequency_cm-1": 1423, "symmetry": "E (⊥ c)", "relative_intensity": 100, "raman_active": true, "kinetic_energy": "C 73%, O 27%", "motion": "stretches C–O antisymmetrically"}, {"frequency_cm-1": 1452, "symmetry": "E (⊥ c)", "relative_intensity": 4, "raman_active": true, "kinetic_energy": "C 73%, O 27%", "motion": "stretches C–O antisymmetrically"}, {"frequency_cm-1": 1456, "symmetry": "A1", "relative_intensity": null, "raman_active": true, "kinetic_energy": "C 73%, O 26%", "motion": "stretches C–O antisymmetrically"}, {"frequency_cm-1": 1459, "symmetry": "A2 (∥ c)", "relative_intensity": 0, "raman_active": false, "kinetic_energy": "C 73%, O 27%", "motion": "stretches C–O antisymmetrically"}, {"frequency_cm-1": 1472, "symmetry": "E (⊥ c)", "relative_intensity": 20, "raman_active": true, "kinetic_energy": "C 73%, O 27%", "motion": "stretches C–O antisymmetrically"}]}}, "structure": {"cell": {"a": 10.159, "c": 8.736}, "sites": [["Sr", "3a", 0, 0, 0], ["Ca", "9d", 0.5324, 0, 0], ["C", "3b", 0, 0, 0.5], ["C", "9e", 0.466, 0, 0.5], ["O", "9e", 0.5929, 0, 0.5], ["O", "9e", 0.8735, 0, 0.5], ["O", "18f", 0.0072, 0.2064, 0.8262]], "relaxed_in": "r²SCAN", "starting_structure": "a calculated one from the Alexandria database"}, "ground_state": {"method": "r²SCAN", "program": "dft", "energy_above_hull_meV_per_atom": 19, "magnetic_order": "none"}, "notes_on_the_results": {"notes": ["No line or strength counts as a value, since the structure is unstable.", "The Born charges, as means over directions and each element's atoms, are 2.45 for Sr, 2.48 for Ca, 2.26 for C and −1.58 for O. A line's dipole needn't follow from the mean Born charges, since their principal values run from 0.30 to 3.29 for C and from −2.69 to −0.80 for O.", "An imaginary frequency means that in r²SCAN the crystal would distort along that vibration. Moving the atoms along the vibration at 46i cm⁻¹ would lower the space group to R3."]}, "run_times": {"this_property": ["r²SCAN DFPT Γ-point phonons, permittivity and Born charges with their ground state (20 atoms, 54 k-points, further k-points of its own for the field's response): 41 s on 16 vCPUs (AMD EPYC)."]}}